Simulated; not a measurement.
{"formula": "Y6FeSi2S14", "space_group": "P3", "property": "surface energy and band edges", "of": {"face": "(0 1 -1 1)", "terminations": ["half a plane of S, with Y at 0.45 Å, half a plane of S at 1.28 Å, S (out of YS) at 1.36 Å and S at 1.57 Å beneath it as cut", "Y (out of YS), with half a plane of S at 0.16 Å, SiS at 0.46 Å, S at 1.17 Å, half a plane of S at 1.44 Å, YS at 2.25 Å, Y at 2.73 Å, YFeS3 at 3.01 Å, S at 3.32 Å, YS at 3.41 Å, Si at 4.42 Å, S at 4.60 Å and YS at 4.76 Å beneath it as cut"]}, "method": {"name": "r²SCAN on a slab", "program": "dft"}, "notes": ["The cut isn't flat, but goes round some atoms.", "The cut breaks 15.9 Y–S (2.80 to 3.25 Å) and 1.0 Si–S (2.13 Å) bonds per nm², for the two new faces together.", "The slab's two sides differ, so its energy and stress are their means, and any pair of numbers is in the order of the terminations.", "The slab is bare and stoichiometric. A learned potential (PET-OMat) chose its cut.", "The remaining notes are on the crystal's structure and ground state.", "r²SCAN can choose the wrong magnetic order, or give one to a crystal that really has none."], "caution": "Some of these results are doubtful; see the notes after them.", "structure": {"cell": {"a": 9.82, "c": 5.695}, "sites": [["Y", "3d", 0.1311, 0.358, 0], ["Y", "3d", 0.356, 0.2253, 0.4982], ["Fe", "1a", 0, 0, 0.7859], ["Si", "1b", "1/3", "2/3", 0.4159], ["Si", "1c", "2/3", "1/3", 0.9094], ["S", "1b", "1/3", "2/3", 0.7841], ["S", "1c", "2/3", "1/3", 0.278], ["S", "3d", 0.0927, 0.2463, 0.5449], ["S", "3d", 0.1057, 0.5832, 0.2678], ["S", "3d", 0.2478, 0.1568, 0.0244], ["S", "3d", 0.5233, 0.1057, 0.7617]], "relaxed_in": "r²SCAN", "starting_structure": "a calculated one from the Materials Project", "slab": {"atoms": 138, "thickness_A": 28.4, "surface_cell": {"a": 9.86, "b": 11.35, "gamma": 64.1}}}, "values": {"mean_surface_energy_J_per_m2": null, "ionisation_energy_eV": null, "electron_affinity_eV": null}, "ground_state": {"method": "r²SCAN", "program": "dft", "energy_above_hull_meV_per_atom": 0, "magnetic_order": "antiferromagnetic", "kind_of_order_is_decided_in_this_method": false}, "notes_on_the_results": {"notes": ["As cut, the slab has an electric field inside, from a polar cut or from charge that passes between its sides, and it wasn't relaxed. Another termination of this face needn't have one. Such a field tilts a slab's levels, and makes its energy depend on its thickness. So its figures are unreliable, and none is given as a value.", "The remaining notes are on the crystal's structure and ground state.", "The magnetic order is undecided, since the lowest states are too close to rank with confidence.", "A distortion to a lower symmetry strains the crystal by up to 0.4% and shifts atoms by up to 0.04 Å, which is averaged out in the structure that is given.", "Without a U, the gap in r²SCAN of a compound with moments on an open d shell can be several times too narrow."], "on_the_method": {"known_error": "None applies, since it gives no value."}}, "run_times": {"this_property": ["The learned potential PET-OMat, first guess at the structure, which DFT may not use (46 atoms): 9 s on 4 vCPUs (AMD EPYC).", "The learned potential PET-OMat, screening and relaxations of candidate slabs, 7 runs: from 14 s (at most 96 atoms) to 4.8 min (at most 200 atoms, 1 face) on 16 vCPUs, summing to 17 min.", "r²SCAN single point, 24 runs (spin-polarised): from 61 s (46 atoms, 40 k-points) to 27 min (138 atoms, 9 k-points, cell with vacuum) on 16 vCPUs, summing to 4.4 h.", "r²SCAN single point, 11 runs (spin-polarised, cell with vacuum): from 18 min (138 atoms, 24 k-points) to 64 min (276 atoms, 12 k-points) on 32 vCPUs (Intel Xeon), summing to 6.1 h.", "r²SCAN relaxation in a fixed cell, 4 runs (4 k-points, spin-polarised, cell with vacuum): from 4.6 min (92 atoms, 7 steps) to 12 min (138 atoms, 6 steps) on 16 vCPUs (Intel Xeon), summing to 29 min.", "r²SCAN single point with band energies, 4 runs (spin-polarised): from 78 s (46 atoms, 12 k-points, bands at 1 k-point) to 21 min (138 atoms, 9 k-points, bands at 14 k-points, cell with vacuum) on 16 vCPUs (Intel Xeon), summing to 42 min.", "HSE06 single point with band energies (46 atoms, 8 k-points, bands at 1 k-point, spin-polarised): 2.5 min on 32 vCPUs (Intel Xeon).", "HSE06 single point (92 atoms, 4 k-points, spin-polarised, cell with vacuum): 27 min on 16 vCPUs (Intel Xeon).", "HSE06 single point (92 atoms, 4 k-points, spin-polarised, cell with vacuum): 9.6 min on 32 vCPUs (Intel Xeon).", "Together these used 302 vCPU-hours.", "These runs were for 10 cuts of its faces together."]}}